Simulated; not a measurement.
{"formula": "Mg30ZnFeO32", "space_group": "P4/mmm", "property": "band gap", "method": {"name": "HSE06, without phonons or spin–orbit coupling", "program": "dft", "known_error": "In our tests on 44 magnetic insulators of 3d metals, HSE06 missed the measured gap, mostly an edge of absorption, by 0.7 eV on average, and was usually too wide."}, "notes": ["Whether the gap is direct is left open, since the calculated cell is nearly 32 copies of a smaller one, whose bands it folds together.", "Excitations within a partly filled d shell can absorb light far below this gap.", "The remaining notes are on the crystal's structure and ground state.", "r²SCAN+U can choose the wrong magnetic order, or give one to a crystal that really has none."], "caution": "The crystal's structure or ground state is in some doubt; see the notes after the results.", "structure": {"cell": {"a": 8.419, "c": 8.431}, "sites": [["Mg", "1a", 0, 0, 0], ["Mg", "1c", 0.5, 0.5, 0], ["Mg", "2e", 0, 0.5, 0.5], ["Mg", "2f", 0, 0.5, 0], ["Mg", "4j", 0.25, 0.25, 0], ["Mg", "4k", 0.2493, 0.2493, 0.5], ["Mg", "8s", 0.25, 0, 0.25], ["Mg", "8t", 0.25, 0.5, 0.2495], ["Zn", "1b", 0, 0, 0.5], ["Fe", "1d", 0.5, 0.5, 0.5], ["O", "2g", 0, 0, 0.2471], ["O", "2h", 0.5, 0.5, 0.2434], ["O", "4i", 0, 0.5, 0.2497], ["O", "4l", 0.25, 0, 0], ["O", "4m", 0.2525, 0, 0.5], ["O", "4n", 0.2491, 0.5, 0], ["O", "4o", 0.2466, 0.5, 0.5], ["O", "8r", 0.25, 0.25, 0.2505]], "relaxed_in": "r²SCAN+U (U = 2.5 eV on Fe)", "starting_structure": "a calculated one from the Materials Project"}, "values": {"band_gap_eV": 3.74, "gap_type": null, "least_direct_gap_eV": null, "sizes_of_the_largest_moments_within_atomic_spheres_μB": {"Fe": 3.47}}, "ground_state": {"method": "r²SCAN+U", "program": "dft", "energy_above_hull_meV_per_atom": 5, "band_gap_eV": 3.26, "magnetic_order": "ferromagnetic", "kind_of_order_is_decided_in_this_method": false}, "notes_on_the_results": {"notes": ["The remaining notes are on the crystal's structure and ground state.", "The lowest calculated mixture of competing phases rests on the fitted energy of Fe, with which that metal's compounds are usually off by 0.1 eV for each of its atoms, and seldom by over 0.3. Alloys and other metal-rich compounds of Fe are left out in r²SCAN+U, and one of them might lower the mixture.", "The magnetic order is undecided, since the lowest states are too close to rank with confidence. The spins lie 8.4 Å or more apart and hardly couple, so they would be paramagnetic at all but the lowest temperatures."]}, "run_times": {"this_property": ["HSE06 single point with band energies, 2 runs (64 atoms, 8 k-points, bands at 2 k-points, spin-polarised): 35 to 53 s each on 32 vCPUs (AMD EPYC).", "PBEsol+U single point, 2 runs (64 atoms, 4 k-points, spin-polarised): 17 to 58 s each on 4 vCPUs (Intel Xeon).", "PBEsol+U search for the lowest filling of the orbitals (64 atoms, 4 k-points, spin-polarised, light settings): 63 s on 16 vCPUs (Intel Xeon).", "Together these used 69 vCPU-minutes."]}}